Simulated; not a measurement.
{"formula": "Ti2GeC", "space_group": "P6_3/mmc", "property": "the thermal expansion, the Grüneisen parameter, and the volume and bulk modulus when warm", "method": {"name": "quasi-harmonic phonons, starting from the crystal as relaxed in r²SCAN", "program": "The DFT code; the learned potential PET-OMAD; the learned potential PET-MAD; the learned potential PET-OMat", "settings": {"functional": "PBEsol", "axes": false}, "run_in": "PBEsol", "by_quantity": ["bulk modulus: PBEsol, Reuss's bound at 300 K, on the crystal relaxed again in that", "Grüneisen parameter: PBEsol, quasi-harmonic to first order, at 300 K, on the crystal relaxed again in that", "heat capacity: PBEsol, quasi-harmonic to first order, at constant pressure, with the electrons' part, if any, at 300 K, on the crystal relaxed again in that", "linear thermal expansion: PBEsol, quasi-harmonic to first order, at 300 K, on the crystal relaxed again in that; a mean over directions", "mean linear thermal expansion: PBEsol, quasi-harmonic to first order, on the crystal relaxed again in that; a mean over directions"], "in_general": "Phonons at a few wavevectors are calculated with the crystal pulled and pushed, after relaxing it in the chosen functional. Grüneisen's relation gives the expansion, at the volume of 0 K. Further anharmonicity and magnetic disorder are left out. For 50 simple crystals at 300 K, PBEsol and r²SCAN were typically 5–10% off measurement, and one time in ten a quarter off (Adachi, 2009; Corruccini and Gniewek, 1961; others). The DFT code gives the forces and stresses. Our own scripts take the compliance and the phonons by finite differences, and sum over the modes. Learned potentials, on structures that they relaxed, usually guide the choice of wavevectors and swelling.", "caveats": ["Learned potentials only chose its wavevectors and screened its stability.", "This first-order formula was chosen here over the full quasi-harmonic one because it matched measured expansions better, and this crystal may have been among those compared."]}, "caution": "Some of these results are doubtful; see the notes after them.", "structure": {"cell": {"a": 3.084, "c": 12.912}, "sites": [["Ti", "4f", "1/3", "2/3", 0.5893], ["Ge", "2c", "1/3", "2/3", 0.25], ["C", "2a", 0, 0, 0]], "relaxed_in": "r²SCAN", "starting_structure": "a calculated one from the Materials Project"}, "values": {"mean_linear_thermal_expansion_at_300_K_by_PBEsol_in_10⁻⁶/K": 7.8, "mean_linear_thermal_expansion_from_300_to_1000_K_by_PBEsol_in_10⁻⁶/K": 9.0, "mean_Grüneisen_parameter_at_300_K_by_PBEsol": 1.5, "thermal_pressure_coefficient_at_300_K_by_PBEsol_in_MPa/K": 3.82, "Reuss_bulk_modulus_at_300_K_by_PBEsol_in_GPa": "161.4 (and 167.8 at 0 K without vibrations)", "heat_capacity_at_constant_pressure_at_300_K_by_PBEsol_in_J/(K·mol_of_atoms)": 20.3, "volume_at_300_K_with_vibrations_by_PBEsol_in_Å³_per_atom": "13.13 (and 13.00 without them)", "mean_linear_thermal_expansion_at_300_K_in_the_full_quasi-harmonic_approximation_by_PBEsol_in_10⁻⁶/K": 8.0, "share_of_the_positive_part_of_the_expansion_at_300_K_that_modes_with_a_negative_Grüneisen_parameter_cancel_by_PBEsol_in_%": 0}, "notes_on_the_results": {"notes": ["Thermal expansion, quasi-harmonic to first order, in the DFT code with PBEsol, after relaxing the crystal again in that method, to 13.00 Å³ per atom. The phonons are frozen waves at 2 special wavevectors, in supercells of up to 32 atoms, with the crystal pulled and pushed by up to 0.8%. The wavevectors were chosen by the learned potentials PET-OMAD and PET-MAD, which give 7.9 and 5.4 × 10⁻⁶/K for the mean coefficient, on structures that the potentials relaxed and DFT didn't. To judge by them, this set may miss the mean coefficient by 0.4 × 10⁻⁶/K.", "At 300 K the mean linear coefficient is 7.8 × 10⁻⁶/K. The mean coefficient is 6.5 at 200 K, 8.4 at 400 K, 8.8 at 500 K, 9.2 at 700 K, 9.5 at 1000 K and 9.6 at 1300 K, and averages 9.0 from 300 to 1000 K. The modes and the stiffness are kept as at 0 K, so a real crystal's coefficient usually rises further when hot. At 100 K these wavevectors give 3.7, which may be far off, since they stand poorly for the lowest modes.", "At 300 K the coefficient is the mean Grüneisen parameter, 1.50, times the heat capacity, 2.54 J/(K cm³), over three times the bulk modulus, 164.0 GPa by Reuss's bound, all at the volume that zero-point motion gives at 0 K. The first two multiply to the thermal pressure coefficient, by which the pressure rises at fixed volume: 3.82 MPa/K. The full quasi-harmonic approximation, which lets the crystal soften as it swells and here, as a simplification, takes each frequency as a straight line in the strain, gives 8.0 × 10⁻⁶/K, which is no surer.", "The lowest third of the modes, at 150 cm⁻¹ on average and with 69% of their kinetic energy on Ge, have a Grüneisen parameter of 1.73, and add 3.5 × 10⁻⁶/K to the mean coefficient. For the middle third (285 cm⁻¹, 92% on Ti) those are 1.45 and 2.7, and for the highest (563 cm⁻¹, 70% on C) 1.18 and 1.4. In our test, a finer set of wavevectors typically moved such a parameter by under 0.1, but by up to 0.4, and a frequency by up to 6%. The electrons add 0.1 × 10⁻⁶/K to the mean coefficient. No mode at these wavevectors has a negative Grüneisen parameter.", "Zero-point motion changes the static crystal's volume by +0.60%, and warming to 300 K by a further +0.42%, which makes 13.13 Å³ per atom. That takes the bulk modulus from the static crystal's 167.8 GPa to 161.4. The heat capacity at 300 K is 20.1 J/(K·mol of atoms) at constant volume, and 20.3 at constant pressure. Of each, 0.3 is the electrons'.", "The calculated modes' frequencies follow, in cm⁻¹ at the volume of 0 K, with each one's Grüneisen parameter under an even pressure in brackets. At q = (1/4, 0, 0), which stands for 50.0% of the zone: 85 (1.86), 95 (2.29), 98 (1.13), 132 (1.95), 146 (1.42), 172 (1.20), 183 (1.41), 185 (1.63), 212 (1.88), 235 (1.41), 243 (1.59), 265 (1.79), 2 × 267 (1.33), 304 (1.30), 318 (1.56), 346 (1.31), 362 (1.37), 611 (1.10), 613 (1.12), 2 × 639 (1.08), 640 (1.09), 641 (1.08). At q = (1/4, 1/4, 0), which stands for 50.0% of the zone: 101 (2.33), 103 (2.62), 126 (1.87), 133 (1.99), 196 (1.37), 198 (1.30), 250 (1.32), 253 (1.21), 266 (1.65), 267 (1.78), 284 (1.71), 301 (1.42), 309 (1.17), 314 (1.51), 315 (1.20), 332 (1.36), 352 (1.31), 355 (1.29), 591 (1.17), 596 (1.19), 646 (1.08), 647 (1.07), 662 (1.15), 663 (1.15). Here q is in the reciprocal axes of the conventional cell.", "In DFT the crystal is stable at the wavevectors that were calculated, near the volume that zero-point motion gives it, and hasn't been tested elsewhere. The electrons are smeared by 0.25 eV, which can hide an instability that comes from states near the Fermi level. The crystal is stable throughout the zone in the learned potentials PET-OMAD, PET-MAD and PET-OMat, on structures that the potentials relaxed and DFT didn't. Left out are defects, melting and other changes of phase, and any anharmonicity beyond the modes' shift with strain."], "on_the_method": {"caveats": ["The modes and the stiffness are kept as at 0 K, so a real crystal's coefficient usually rises further when hot. At 100 K these wavevectors give 3.7, which may be far off, since they stand poorly for the lowest modes.", "For the middle third (285 cm⁻¹, 92% on Ti) those are 1.45 and 2.7, and for the highest (563 cm⁻¹, 70% on C) 1.18 and 1.4. In our test, a finer set of wavevectors typically moved such a parameter by under 0.1, but by up to 0.4, and a frequency by up to 6%."]}}, "run_times": {"this_calculation": ["PBEsol single point, 12 runs (8 atoms): from 4 s (128 k-points) to 13 s (1,024 k-points) on 4 vCPUs (AMD EPYC), summing to 2.2 min.", "PBEsol single point, 16 runs (32 atoms, 64 k-points): from 18 s to 72 s on 16 vCPUs, summing to 8.8 min.", "PBEsol relaxation, 2 runs (8 atoms): 9 s (432 k-points, 6 steps) and 14 s (1,024 k-points, 4 steps) on 4 vCPUs (AMD EPYC).", "The learned potential PET-OMAD, relaxation, and quasi-harmonic phonons in supercells (8-atom unit cell): 55 s on 4 vCPUs (AMD EPYC).", "The learned potential PET-MAD, relaxation, and quasi-harmonic phonons in supercells (8-atom unit cell): 63 s on 4 vCPUs (AMD EPYC).", "The learned potential PET-OMat, relaxation, and quasi-harmonic phonons in supercells (8-atom unit cell): 54 s on 4 vCPUs (AMD EPYC).", "Together these used 2.7 vCPU-hours."]}}